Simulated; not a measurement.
{"formula": "Zr3CoSi3", "space_group": "C2/m", "property": "electric field gradients and quadrupole couplings", "method": {"name": "r²SCAN", "program": "dft", "known_error": "In our tests on 74 crystals, none a known magnet or with a U, 83 quadrupole couplings lay typically 10% from the measured ones, but small ones can be far off, and in four salts with nearly degenerate d orbitals Fe's Mössbauer splittings were mostly 1.6 to 3 times too large."}, "notes": ["The gradients are for atoms at rest. Vzz is the tensor's principal value of largest size. A coupling is the size of eQVzz/h, for the isotope's tabulated quadrupole moment Q (Stone, IAEA, INDC(NDS)-0833, 2021). A site's number counts its element's sites in the structure's order.", "The gradients are those of the magnetic state, whose order, uneven filling of the orbitals or slight distortion can give a site a gradient or an asymmetry that the structure's symmetry forbids. Where it makes a site's atoms differ, the largest is given. An NQR line leaves out the hyperfine field of that order, which would split it.", "The remaining notes are on the crystal's structure and ground state.", "r²SCAN can give a metal moments that are too large, or that the real one lacks, and can choose the wrong order."], "values": {"sites": {"Zr1": {"Vzz_1e21_V_per_m2": 1.89, "asymmetry": 0.77, "isotope": "91Zr", "quadrupole_coupling_size_MHz": 8.06, "highest_NQR_line_MHz": 2.21}, "Zr2": {"Vzz_1e21_V_per_m2": 3.08, "asymmetry": 0.13, "isotope": "91Zr", "quadrupole_coupling_size_MHz": 13.1, "highest_NQR_line_MHz": 3.92}, "Zr3": {"Vzz_1e21_V_per_m2": 3.4, "asymmetry": 0.73, "isotope": "91Zr", "quadrupole_coupling_size_MHz": 14.5, "highest_NQR_line_MHz": 4.0}, "Co": {"Vzz_1e21_V_per_m2": 4.98, "asymmetry": 0.32, "Vzz_axis": "along c", "isotope": "59Co", "quadrupole_coupling_size_MHz": 50.6, "highest_NQR_line_MHz": 10.7}, "Si1": {"Vzz_1e21_V_per_m2": 2.76, "asymmetry": 0.6}, "Si2": {"Vzz_1e21_V_per_m2": -1.65, "asymmetry": 0.22}, "Si3": {"Vzz_1e21_V_per_m2": 2.62, "asymmetry": 0.18}}}, "structure": {"cell": {"a": 9.902, "b": 3.865, "c": 12.876, "beta": 110.57}, "sites": [["Zr", "4i", 0.0231, 0, 0.3794], ["Zr", "4i", 0.1051, 0, 0.9195], ["Zr", "4i", 0.2464, 0, 0.2263], ["Co", "4i", 0.2596, 0, 0.589], ["Si", "4i", 0.365, 0, 0.4526], ["Si", "4i", 0.3858, 0, 0.9246], ["Si", "4i", 0.4587, 0, 0.7616]], "relaxed_in": "r²SCAN", "starting_structure": "a calculated one from the Alexandria database"}, "ground_state": {"method": "r²SCAN", "program": "dft", "energy_above_hull_meV_per_atom": 0, "magnetic_order": "antiferromagnetic"}, "notes_on_the_results": {"notes": ["By Löwdin's projections, Co's d orbitals hold 7.94 electrons, and dxy + dx²−y² − (dxz + dyz)/2 − dz² is +0.11, with z along the axis of Vzz. These counts move charge from anions to cations, so they compare only between sites with like neighbours, and to about 0.03 electron. A positive imbalance makes Vzz more positive, but uneven p orbitals, which aren't counted, often outweigh it.", "At Zr1, Zr2, Zr3, Si1, Si2 and Si3, a coarser mesh of k-points may change the gradient by up to a quarter, or by 0.04 × 10²¹ V/m² where it is small."]}, "run_times": {"this_property": ["r²SCAN single point with electric field gradients, 2 runs (28 atoms, spin-polarised): 2.0 min (144 k-points) and 2.5 min (270 k-points) on 16 vCPUs (AMD EPYC).", "r²SCAN single point (28 atoms, 225 k-points, spin-polarised): 2.9 min on 16 vCPUs (AMD EPYC).", "Together these used 2.0 vCPU-hours."]}}